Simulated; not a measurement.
{"formula": "CdSiP2", "space_group": "I-42d", "property": "phonon-limited carrier mobility", "of": {"carriers": "holes"}, "method": {"name": "Iterated Boltzmann equation with all phonons and electron–phonon matrix elements in PBEsol at the structure given, dipoles and quadrupoles included, on bands that our own script fitted to HSE06's, with spin–orbit coupling in the bands but not in the permittivities", "program": "ABINIT 10.8.3, and our DFT code for HSE06's bands", "known_error": "It leaves out defects, dopants and two-phonon scattering, and in our tests on ten mobilities it gave 0.7 to 3.2 times the measured value, and typically 1.7 times."}, "notes": ["The conductivity mass is the harmonic mean over three axes.", "Values without an axis are means over directions.", "The acoustic phonons' share is that of the resistivity's mean over directions, on the coarser mesh of wavevectors.", "The remaining notes are on the crystal's structure and ground state.", "The gap in r²SCAN is typically 20 to 30% too narrow, by our tests."], "caution": "Some of these results are doubtful; see the notes after them.", "values": {"drift_mobility_300K_cm2_per_V_s": 340, "drift_mobility_by_axis_300K_cm2_per_V_s": {"a": 270, "c": 480}, "weighted_mobility_300K_cm2_per_V_s": 93, "diffusion_coefficient_300K_cm2_per_s": 8.8, "momentum_relaxation_time_300K_fs": 88, "acoustic_branches_share_of_resistance_to_nearest_5_percent": 10, "conductivity_mass_300K_in_electron_masses": 0.46, "conductivity_mass_by_axis_300K_in_electron_masses": {"a": 0.58, "c": 0.32}, "density_of_states_mass_of_all_valleys_300K_in_electron_masses": 0.43, "effective_density_of_states_300K_1e19_per_cm3": 0.7, "modelled_seebeck_coefficient_at_1e18_per_cm3_300K_microvolt_per_K": 340, "modelled_highest_power_factor_300K_microwatt_per_cm_K2": 11, "electronic_permittivity": 9.5, "static_permittivity": 12.0, "highest_phonon_energy_meV": 62}, "structure": {"cell": {"a": 5.696, "c": 10.476}, "sites": [["Cd", "4a", 0, 0, 0], ["Si", "4b", 0, 0, 0.5], ["P", "8d", 0.2963, 0.25, 0.125]], "relaxed_in": "r²SCAN", "starting_structure": "a calculated one from the Open Quantum Materials Database"}, "ground_state": {"method": "r²SCAN", "program": "our DFT code", "energy_above_hull_meV_per_atom": 0, "magnetic_order": "none"}, "notes_on_the_results": {"notes": ["The power factor isn't converged with the carriers' mesh of wavevectors.", "Of the holes, 86% lie in one valley at Γ and 14% in eight valleys near k = (0.14, 0, 0.22) in the cell's reciprocal vectors (125 meV further from the gap). The valleys' places and number are PBEsol's.", "The permittivities are PBEsol's, with its gap widened by 0.76 eV, as much as HSE06 widens it between PBEsol's edges. 1/ε∞ − 1/ε₀, together with the polar phonons' energy, sets how strongly those of long wavelength scatter. At shorter wavelengths the scattering keeps more of PBEsol's own screening.", "The Seebeck coefficient and the power factor are from a model with these carriers alone, in which the conductivity is a power of the energy, fitted to the Boltzmann equation's solution. The power factor is the highest within the doping that the model covers, at about 9 × 10¹⁸ per cm³. The model leaves out scattering by dopants, screening by their carriers, and phonon drag. In our tests on 19 samples of seven crystals, within the doping that it covers, it gave 0.3 to 1.4 times the measured Seebeck coefficients, and typically 0.8 times. It gave 1.2 to 6 times four measured power factors. With a third as many wavevectors the power factor is 38% higher, so it isn't converged and is probably too high.", "With PBEsol's own bands (conductivity mass 0.42 mₑ) and electronic permittivity (11.1), the mobility would be about 1.4 times as high. With a third as many wavevectors for the carriers, the mobility is 9% higher, so a finer mesh would probably lower it further. That is for the mean. The coarser mesh gives 300 in the basal plane and 490 along c.", "The power factor's model takes all the valleys as one band. Where some lie a little further from the gap, as here, that can leave it too low, by as much as half."]}, "run_times": {"this_property": ["ABINIT, PBEsol search for band valleys with its ground state (8 atoms, bands with spin–orbit coupling): 33 min on 32 vCPUs (AMD EPYC).", "ABINIT, PBEsol DFPT electron–phonon coupling with its ground state and iterative Boltzmann mobilities (8 atoms, 3×3×3 q-mesh, k-meshes up to 34×34×34 near the band edge, bands with spin–orbit coupling): 2.5 h on 60 vCPUs (Intel Xeon)."]}}